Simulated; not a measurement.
{"formula": "NaYGeO4", "space_group": "Pnma", "property": "electronic permittivity and Born charges", "method": {"name": "HSE06 perturbation theory, with the ions held, on the structure from r²SCAN", "program": "dft", "known_error": "In our tests of HSE06 on 19 crystals without moments, the electronic permittivity was typically 2% from the measured one, and at worst 35% too low."}, "notes": ["The indices and the reflectance, at normal incidence, hold well below the gap and above the vibrations, and the polarisability is by Clausius and Mossotti's relation. A single permittivity is a mean over directions, and the single index and the reflectance follow from the mean electronic permittivity. The principal indices are listed lowest first, and the birefringence is their spread.", "Tensors have x along a and y in the plane of a and b, and a Born tensor is that of the atom at its site's listed position, with a row for each direction of the field. An element's sites are numbered in the structure's order.", "The structure's stability wasn't tested in HSE06.", "The remaining notes are on the crystal's structure and ground state.", "The gap in r²SCAN is typically 20 to 30% too narrow, by our tests."], "values": {"electronic_permittivity": 2.95, "refractive_index": 1.72, "principal_refractive_indices": [1.702, 1.708, 1.739], "birefringence": 0.037, "reflectance_below_the_gap": 0.07, "electronic_polarisability_Å3_per_formula_unit": 9.08, "electronic_permittivity_tensor": [[3.02, 0, 0], [0, 2.92, 0], [0, 0, 2.9]], "born_charges_e": [{"site": "Na", "mean": 1.07, "tensor": [[1.03, -0.16, 0], [-0.11, 0.99, 0.06], [0.01, 0.03, 1.2]]}, {"site": "Y", "mean": 3.72, "tensor": [[3.99, 0, 0.11], [0, 3.85, 0], [0.09, 0, 3.33]]}, {"site": "Ge", "mean": 3.07, "tensor": [[3.27, 0, 0.15], [0, 2.98, 0], [-0.14, 0, 2.97]]}, {"site": "O1", "mean": -1.95, "tensor": [[-3.03, 0, -0.08], [0, -1.4, 0], [-0.14, 0, -1.41]]}, {"site": "O2", "mean": -1.87, "tensor": [[-1.86, 0, -0.48], [0, -1.34, 0], [-0.56, 0, -2.41]]}, {"site": "O3", "mean": -2.03, "tensor": [[-1.7, 0.27, -0.31], [0.35, -2.54, -0.32], [-0.37, -0.27, -1.84]]}]}, "structure": {"cell": {"a": 11.407, "b": 6.445, "c": 5.262}, "sites": [["Na", "4a", 0, 0, 0], ["Y", "4c", 0.2226, 0.25, 0.4979], ["Ge", "4c", 0.4037, 0.25, 0.0569], ["O", "4c", 0.0461, 0.25, 0.3226], ["O", "4c", 0.3906, 0.25, 0.7297], ["O", "8d", 0.1726, 0.5423, 0.7098]], "relaxed_in": "r²SCAN", "starting_structure": "a calculated one from the Materials Project"}, "ground_state": {"method": "r²SCAN", "program": "dft", "energy_above_hull_meV_per_atom": 0, "magnetic_order": "none"}, "run_times": {"this_property": ["HSE06 single point (28 atoms, 8 k-points): 15 s on 16 vCPUs (AMD EPYC).", "HSE06 DFPT permittivity and Born charges with their ground state (28 atoms, 8 k-points, further k-points of its own for the field's response): 2.1 min on 16 vCPUs (Intel Xeon).", "Together these used 37 vCPU-minutes."]}}